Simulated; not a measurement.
{"formula": "FrFeF6", "space_group": "R-3m", "property": "orbital make-up of the electronic states", "method": {"name": "r²SCAN+U (U = 2.5 eV on Fe), with Löwdin's projections of the states", "program": "our DFT code", "known_error": "In our tests on eleven compounds of Cr to Ni, VASP's U, which acts on other orbitals than our DFT code's, gave the d states 1 to 9 points more of the valence edge, in one made the lowest empty state another band's, and moved the d states' centre up by up to 0.4 eV and the anion's p down by up to 0.6 in the five where those were compared, while another choice of orbitals often changes a share by 10 to 60% of itself."}, "notes": ["Our DFT code projects the states on free atoms' orbitals, made orthogonal by Löwdin's method, and our own script averages over energy, so counts and shares are approximate.", "A shell's centre is the mean energy of the middle 80% of its filled states, over all its element's atoms, and its marks are the means around their 10% and 90% points. Its count includes its share of the bonds, so a formally empty shell has one too.", "What a shell has below the lowest energy that is counted, as in the 2s bands of N, O and F, is left out, so its count can be short.", "Energies are from the valence-band top, and states are counted down to −12 eV. A shell may have gaps between its marks, so its centre is a mean and needn't be a level. Weight in a distant band can pull a mark far out, and the centre too.", "The U lowers the filled states of the shell that it acts on and raises the empty ones, so these figures depend on its size.", "The shares of the highest filled and the lowest empty state are means over any states that are degenerate with them. Those within 0.3 eV can differ, since a flatter band nearby can outweigh that state.", "The rest of the states lies in shells that aren't named, such as most elements' outer s, or in no orbital, as between the atoms. Most metals' empty p shells aren't projected on, so their neighbours' counts and shares take in part of that weight.", "The values leave out spin–orbit coupling.", "The remaining notes are on the crystal's structure and ground state.", "Nearly all the compounds of Fr from which the hull is built are copies of like elements' compounds, so a missing competing phase is likelier than usual.", "In our tests on five chlorides and bromides, the gap in r²SCAN with a U was up to 1.5 eV too narrow. We have tested no fluoride, whose gap may be several eV too narrow.", "With spin–orbit coupling a gap in r²SCAN+U is usually too narrow, so it needn't be nearer the real one than the gap without.", "r²SCAN+U can choose the wrong magnetic order, or give one to a crystal that really has none."], "values": {"filled_shells": {"Fe 3d": {"electrons_per_atom": 5.4, "centre_eV": -5.05, "lower_mark_eV": -6.1, "upper_mark_eV": -1.8}, "F 2p": {"electrons_per_atom": 5.5, "centre_eV": -1.53, "lower_mark_eV": -3.9, "upper_mark_eV": -0.2}}, "shares_within_0.3_eV_of_the_valence_band_top_percent": {"F 2p": 98, "the rest": 2}, "shares_within_0.3_eV_of_the_conduction_band_bottom_percent": {"F 2p": 56, "Fe 3d": 41, "the rest": 3}, "shares_of_the_highest_filled_state_percent": {"F 2p": 100}, "shares_of_the_lowest_empty_state_percent": {"F 2p": 55, "Fe 3d": 41, "the rest": 4}}, "structure": {"cell": {"a": 7.926, "c": 8.006}, "sites": [["Fr", "3a", 0, 0, 0], ["Fe", "3b", 0, 0, 0.5], ["F", "18h", 0.1041, 0.8959, 0.6276]], "relaxed_in": "r²SCAN+U (U = 2.5 eV on Fe)", "starting_structure": "a guess, made by putting other elements into another crystal's structure, with its cell estimated from like compounds, by learned potentials and a fit to DFT's volumes"}, "ground_state": {"method": "r²SCAN+U", "program": "our DFT code", "energy_above_hull_meV_per_atom": 0, "magnetic_order": "antiferromagnetic"}, "run_times": {"this_property": ["Our DFT code, r²SCAN+U single point with density of states (16 atoms, 4×4×4 k-mesh, 9×9×9 k-mesh for the density of states, spin-polarised): 20 s on 16 vCPUs (AMD EPYC)."]}}